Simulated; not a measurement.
{"formula": "Cu2WS4", "space_group": "I-42m", "property": "orbital make-up of the electronic states", "method": {"name": "r²SCAN+rVV10, with Löwdin's projections of the states", "program": "our DFT code", "known_error": "In our tests on 61 crystals, our DFT code and VASP agreed within 0.05 eV on a centre and 1 point on a share nine times in ten, but another choice of orbitals often changes a share by 10 to 60% of itself, and typically moves a centre by 0.1 eV, or by 0.3 for an early metal's d and 0.7 for a metal's p."}, "notes": ["Our DFT code projects the states on free atoms' orbitals, made orthogonal by Löwdin's method, and our own script averages over energy, so counts and shares are approximate.", "A shell's centre is the mean energy of the middle 80% of its filled states, over all its element's atoms, and its marks are the means around their 10% and 90% points. Its count includes its share of the bonds, so a formally empty shell has one too.", "Energies are from the valence-band top, and states are counted down to −12 eV, or −17 for W 5d and S 3p. A shell may have gaps between its marks, so its centre is a mean and needn't be a level. Weight in a distant band can pull a mark far out, and the centre too.", "The shares of the highest filled and the lowest empty state are means over any states that are degenerate with them. Those within 0.3 eV can differ, since a flatter band nearby can outweigh that state.", "The rest of the states lies in shells that aren't named, such as most elements' outer s, or in no orbital, as between the atoms. Most metals' empty p shells aren't projected on, so their neighbours' counts and shares take in part of that weight.", "These states are calculated without spin–orbit coupling, which would split W 5d.", "The remaining notes are on the crystal's structure and ground state.", "r²SCAN+rVV10 puts Cu's and Ag's filled d levels too high, so such a compound's gap is typically 0.6 to 1.1 eV too narrow, and can close."], "values": {"filled_shells": {"Cu 3d": {"electrons_per_atom": 9.6, "centre_eV": -2.47, "lower_mark_eV": -4.2, "upper_mark_eV": -1.0}, "W 5d": {"electrons_per_atom": 4.8, "centre_eV": null, "lower_mark_eV": null, "upper_mark_eV": -1.7}, "S 3p": {"electrons_per_atom": 4.5, "centre_eV": -3.36, "lower_mark_eV": -5.3, "upper_mark_eV": -0.7}}, "shares_within_0.3_eV_of_the_valence_band_top_percent": {"S 3p": 63, "Cu 3d": 33, "W 5d": 1, "the rest": 2}, "shares_within_0.3_eV_of_the_conduction_band_bottom_percent": {"W 5d": 50, "S 3p": 33, "Cu 3d": 10, "the rest": 8}, "shares_of_the_highest_filled_state_percent": {"S 3p": 69, "Cu 3d": 28, "W 5d": 1, "the rest": 2}, "shares_of_the_lowest_empty_state_percent": {"W 5d": 56, "S 3p": 23, "Cu 3d": 8, "the rest": 13}}, "structure": {"cell": {"a": 5.393, "c": 10.12}, "sites": [["Cu", "4c", 0, 0.5, 0], ["W", "2a", 0, 0, 0], ["S", "8i", 0.239, 0.239, 0.1274]], "relaxed_in": "r²SCAN+rVV10", "starting_structure": "a measured one from the Crystallography Open Database"}, "ground_state": {"method": "r²SCAN+rVV10", "program": "our DFT code", "energy_above_hull_meV_per_atom": 39, "magnetic_order": "none"}, "notes_on_the_results": {"notes": ["Part of W 5d lies far down, among the s bands, which pull its lower mark down to −9.2 eV, and can pull its centre too, which comes out at −4.01 eV, so neither is given as a value."]}, "run_times": {"this_property": ["Our DFT code, r²SCAN+rVV10 single point with density of states (7 atoms, 6×6×6 k-mesh, 12×12×12 k-mesh for the density of states): 10 s on 16 vCPUs (AMD EPYC)."]}}